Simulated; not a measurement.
{"formula": "Pd8ZnBi2", "space_group": "C2/m", "property": "relaxed structure and formation energy", "method": {"name": "r²SCAN", "program": "dft", "known_error": "On alloys and other crystals with few anions or none in our tests, it missed measured formation enthalpies by 0.05 eV per atom and volumes by 1.5% on average. Its competing phases and elements may have used any of our builds. Put on one zero, their energies agreed within 0.13 meV per atom in nine of ten, but about one magnetic run in fifty ended in another state."}, "notes": ["A learned potential took the relaxation's first steps, and DFT finished it. No distortion of lower symmetry was looked for, except any that an order of spins or orbitals brings, so the crystal may be unstable against one.", "The values with spin–orbit coupling rest on a further run, with no atom moved. All the others leave it out. In our tests on four compounds of Pb, formation energies lay 0.12 eV per atom below measured enthalpies on average without the coupling, and 0.03 below with it.", "The hull is built from a list of measured and predicted phases of these elements, in the same method. Most of those were relaxed by a learned potential and then loosely by DFT, which in a few left the potential's cell as it was.", "In our tests the cohesive energies of 22 transition metals missed by 0.4 eV per atom on average, and a compound carries its elements' errors in proportion.", "Without spin–orbit coupling, which lowers free atoms of Tl, Pb, Bi and Po, the cohesive energy is too high.", "The states at the Fermi level are averaged over about 0.1 eV.", "A label such as Pd1 counts that element's sites, in the structure's order.", "The formation energy is relative to fcc Pd (ferromagnetic in r²SCAN, unlike the real metal; the moments lower that metal by about 10 meV per Pd atom), hcp Zn and rhombohedral Bi.", "Our list of phases has no other structure of this formula, so none was compared."], "values": {"formation_energy_eV_per_atom": -0.254, "energy_above_hull_meV_per_atom": 51, "cohesive_energy_eV_per_atom": 3.78, "band_gap_eV": 0.0, "states_at_fermi_level_per_eV_per_atom": 0.42, "unenhanced_sommerfeld_coefficient_mJ_per_K2_per_mol_of_atoms": 0.98, "density_g_per_cm3": 11.97, "volume_Å3_per_atom": 16.83, "magnetic_order": "none", "formation_energy_with_spin_orbit_eV_per_atom": -0.218, "band_gap_with_spin_orbit_eV": 0.0, "states_at_fermi_level_with_spin_orbit_per_eV_per_atom": 0.43, "dimensions_of_bonding": 3, "is_polar": false, "nearest_neighbours_Å": {"Pd–Zn": 2.65, "Pd–Bi": 2.73, "Pd–Pd": 2.73}, "neighbours": {"Pd1": "1 Zn at 2.65 Å, 8 Pd at 2.73 to 3.11 Å and 3 Bi (2 at 2.83 and 1 at 3.48 Å)", "Pd2": "1 Zn at 2.65 Å, 3 Bi (1 at 2.73 and 2 at 2.78 Å) and 8 Pd at 2.79 to 3.17 Å [cuboctahedron]", "Pd3": "7 Pd at 2.76 to 3.10 Å, 3 Bi (1 at 2.78 and 2 at 3.01 Å) and 2 Zn at 3.00 Å [distorted cuboctahedron]", "Pd4": "2 Zn at 2.72 Å, 9 Pd at 2.73 to 3.11 Å and 1 Bi at 2.73 Å", "Zn": "12 Pd (4 at 2.65, 4 at 2.72 and 4 at 3.00 Å) [cuboctahedron]", "Bi": "10 Pd (9 at 2.73 to 3.01 and 1 at 3.48 Å)"}, "shortest_distances_of_other_pairs_Å": {"Bi–Bi": 3.54}, "lowest_mixture_of_other_formulas": [{"formula": "Pd3Bi", "space_group": "Pmma", "share_of_atoms": 0.727, "formation_energy_eV_per_atom": -0.239, "structure_is_from": "the Materials Project"}, {"formula": "Pd2Zn", "space_group": "Pnma", "share_of_atoms": 0.273, "formation_energy_eV_per_atom": -0.48, "structure_is_from": "the Materials Project"}], "energy_above_that_mixture_meV_per_atom": 51}, "structure": {"cell": {"a": 14.852, "b": 4.182, "c": 6.257, "beta": 107.62}, "sites": [["Pd", "4i", 0.0818, 0, 0.4401], ["Pd", "4i", 0.166, 0, 0.9225], ["Pd", "4i", 0.3533, 0, 0.8004], ["Pd", "4i", 0.4681, 0, 0.2465], ["Zn", "2a", 0, 0, 0], ["Bi", "4i", 0.2988, 0, 0.335]], "relaxed_in": "r²SCAN", "before_relaxation": {"source": "a calculated one from the Alexandria database", "space_group": "C2/m", "cell": {"a": 14.865, "b": 4.228, "c": 6.324, "beta": 107.42}, "sites": [["Pd", "4i", 0.0827, 0, 0.4399], ["Pd", "4i", 0.1673, 0, 0.9185], ["Pd", "4i", 0.3552, 0, 0.8058], ["Pd", "4i", 0.4668, 0, 0.2531], ["Zn", "2a", 0, 0, 0], ["Bi", "4i", 0.295, 0, 0.3366]]}}, "notes_on_the_results": {"notes": ["No lower state came from starting with parallel spins."]}, "run_times": {"relaxation_and_ground_state": ["The learned potential PET-MAD, first guess at the structure, which DFT may not use (11 atoms): 13 s on 4 vCPUs (Intel Xeon).", "r²SCAN single point, 2 runs (11 atoms): 13 s (200 k-points, light settings) and 17 s (60 k-points, spin-polarised) on 4 vCPUs (AMD EPYC).", "r²SCAN single point, 3 runs (11 atoms): from 9 s (200 k-points, spin-polarised, light settings) to 14 s (512 k-points) on 16 vCPUs (AMD EPYC), summing to 33 s.", "r²SCAN relaxation (11 atoms, 243 k-points, 6 steps): 14 s on 16 vCPUs (AMD EPYC).", "r²SCAN single point with band energies (11 atoms, 240 k-points, bands at 348 k-points): 19 s on 16 vCPUs (AMD EPYC).", "r²SCAN single point with density of states (11 atoms, 135 k-points, 1,080-point k-mesh for the density of states): 17 s on 16 vCPUs (AMD EPYC).", "r²SCAN+SOC single point with density of states (11 atoms, 135 k-points, 1,080-point k-mesh for the density of states): 57 s on 16 vCPUs (AMD EPYC).", "Together these used 40 vCPU-minutes."]}}